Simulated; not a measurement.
{"formula": "YRhZn4", "space_group": "F-43m", "property": "band gap under pressure", "method": {"name": "r²SCAN, from cells of slightly less and more volume with the shape and atoms relaxed, at 0 K", "program": "dft", "known_error": "In our tests of r²SCAN on nine mostly stiff crystals without moments, the gap's dE/d ln V was on average 1.0 eV from the measured one and its dE/dP 7 meV per GPa, though a soft crystal's error per GPa can be many times that."}, "notes": ["The remaining notes are on the crystal's structure and ground state.", "In an intermetallic compound, boride, carbide or silicide of a transition metal, the gap in r²SCAN can be too wide as well as too narrow."], "structure": {"cell": {"a": 7.18}, "sites": [["Y", "4a", 0, 0, 0], ["Rh", "4c", 0.25, 0.25, 0.25], ["Zn", "16e", 0.6236, 0.6236, 0.6236]], "relaxed_in": "r²SCAN", "starting_structure": "a calculated one from the Alexandria database"}, "values": {"gap_slope_with_pressure_meV_per_GPa": 13.3, "gap_slope_with_log_volume_eV": -1.6, "least_direct_gap_slope_with_log_volume_eV": -1.63, "hydrostatic_bulk_modulus_GPa": 120}, "ground_state": {"method": "r²SCAN", "program": "dft", "energy_above_hull_meV_per_atom": 0, "band_gap_eV": 0.4, "magnetic_order": "none"}, "notes_on_the_results": {"notes": ["With 1% less and more volume (steps of 0.01 in ln V), and the shape and atoms relaxed, the pressure changes by +1.23 and −1.17 GPa, which is a bulk modulus of 120 GPa.", "The r²SCAN gap changes by +16 meV when squeezed and by −16 meV when stretched, so dE/d ln V is −1.60 eV and dE/dP is 13.3 meV per GPa.", "The least direct gap changes by +15 meV when squeezed and by −18 meV when stretched, so its dE/d ln V is −1.63 eV and its dE/dP is 13.6 meV per GPa."]}, "run_times": {"this_property": ["r²SCAN relaxation in a fixed cell, 3 runs (6 atoms, 432 k-points): from 9 s (1 step) to 11 s (2 steps) on 4 vCPUs (AMD EPYC), summing to 30 s.", "r²SCAN single point with band energies, 3 runs (6 atoms, 6×6×6 k-mesh, bands at 21 k-points): 8 s each on 4 vCPUs (AMD EPYC), summing to 24 s.", "Together these used 3.6 vCPU-minutes."]}}